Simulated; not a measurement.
{"formula": "Y2MnIr3Si4", "space_group": "P-4m2", "property": "altermagnetism and spin splitting", "method": {"name": "r²SCAN", "program": "dft", "known_error": "Its classing of a given order agreed with a second analysis for all 137 antiferromagnets in our tests, so it is as sure as the calculated order and structure."}, "notes": ["In the calculated order, spins are opposed in half of the Mn–Mn pairs at 4.06 Å and in all at 5.74 Å. The real crystal's pattern can be another.", "The values leave out spin–orbit coupling.", "The remaining notes are on the crystal's structure and ground state.", "r²SCAN can give a metal moments that are too large, or that the real one lacks, and can choose the wrong order."], "structure": {"cell": {"a": 4.058, "c": 10.127}, "sites": [["Y", "2g", 0, 0.5, 0.2537], ["Mn", "1a", 0, 0, 0], ["Ir", "1b", 0.5, 0.5, 0], ["Ir", "2g", 0, 0.5, 0.6262], ["Si", "1c", 0.5, 0.5, 0.5], ["Si", "1d", 0, 0, 0.5], ["Si", "2g", 0, 0.5, 0.8618]], "relaxed_in": "r²SCAN", "starting_structure": "a calculated one from the Alexandria database"}, "values": {"is_altermagnet": false, "largest_spin_moment_within_a_sphere_μB": 3.3}, "ground_state": {"method": "r²SCAN", "program": "dft", "energy_above_hull_meV_per_atom": 60, "magnetic_order": "antiferromagnetic"}, "notes_on_the_results": {"notes": ["It isn't an altermagnet, since a translation takes one spin's atoms to the other's, which makes the two spins' bands the same at every k-point. None of the orders that were searched is one."]}}